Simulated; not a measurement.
{"formula": "Nb3Ga", "space_group": "Pm-3n", "property": "surface energy and work function", "of": {"face": "(1 1 0)", "terminations": ["Ga, with Nb at 0.91 Å beneath it as cut", "Nb, with Nb at 0.91 Å and Nb at 1.83 Å beneath it as cut"]}, "method": {"name": "r²SCAN on a slab", "program": "dft", "known_error": "In our r²SCAN tests, work functions were 0.2 eV too low on average and up to 0.7 (37 faces of 16 crystals), and five elements' mean surface energies within 21% of measurement; compounds' are untested."}, "notes": ["The surface stress is rough: in our test on one face of a metal, it went from 0.8 to 1.9 N/m with the mesh and the thickness.", "The slab's two sides differ, so its energy and stress are their means, and any pair of numbers is in the order of the terminations.", "The slab is bare and stoichiometric. A learned potential (PET-OMat) chose its cut and starting positions, from which r²SCAN relaxed it, with its middle held. A reconstruction may have been missed, and no other thickness was tried."], "values": {"mean_surface_energy_J_per_m2": 2.19, "work_function_eV": [4.87, 3.61], "mean_tensile_surface_stress_averaged_over_directions_N_per_m": 2.0, "outer_atoms_move_out_from_slab_middle_A": [{"Ga": -0.24}, {"Nb": -0.16}]}, "structure": {"cell": {"a": 5.164}, "sites": [["Nb", "6c", 0.25, 0, 0.5], ["Ga", "2a", 0, 0, 0]], "relaxed_in": "r²SCAN", "starting_structure": "a measured one from the Crystallography Open Database", "slab": {"atoms": 24, "thickness_A": 11.0, "surface_cell": {"a": 5.16, "b": 7.3, "gamma": 90.0}}}, "ground_state": {"method": "r²SCAN", "program": "dft", "energy_above_hull_meV_per_atom": 45, "magnetic_order": "none"}, "notes_on_the_results": {"notes": ["The cut breaks 31.8 Nb–Ga (2.89 Å) and 26.5 Nb–Nb (2.58 to 3.16 Å) bonds per nm², for the two new faces together.", "Another cut of this face gives 2.22 J/m², as the mean of its two sides.", "Another cut of this face gives 2.25 J/m²."]}, "run_times": {"this_property": ["The learned potential PET-OMat, first guess at the structure, which DFT may not use (8 atoms): 10 s on 4 vCPUs (AMD EPYC).", "The learned potential PET-OMat, screening and relaxations of candidate slabs, 3 runs (at most 112 atoms): from 51 s (1 face) to 98 s (8 faces) on 16 vCPUs, summing to 3.5 min.", "r²SCAN relaxation in a fixed cell, 7 runs (cell with vacuum): from 28 s (24 atoms, 35 k-points, 6 steps) to 2.2 min (48 atoms, 21 k-points, 6 steps) on 16 vCPUs (AMD EPYC), summing to 7.0 min.", "r²SCAN single point, 10 runs: from 16 s (16 atoms, 832 k-points) to 2.2 min (48 atoms, 44 k-points, cell with vacuum) on 16 vCPUs (AMD EPYC), summing to 9.3 min.", "r²SCAN single point, 3 runs (8 atoms): from 14 s (1,573 k-points) to 66 s (1,736 k-points) on 4 vCPUs (AMD EPYC), summing to 2.2 min.", "Together these used 5.4 vCPU-hours.", "These runs were for 7 cuts of its faces together."]}}